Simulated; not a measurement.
{"formula": "Co2NiAl9", "space_group": "Immm", "property": "relaxed structure and formation energy", "method": {"name": "r²SCAN", "program": "dft", "known_error": "On alloys and other crystals with few anions or none in our tests, it missed measured formation enthalpies by 0.05 eV per atom and volumes by 1.5% on average. Its competing phases and elements may have used any of our builds. Put on one zero, their energies agreed within 0.13 meV per atom in nine of ten, but about one magnetic run in fifty ended in another state."}, "notes": ["A learned potential took the relaxation's first steps, and DFT finished it. No distortion of lower symmetry was looked for, except any that an order of spins or orbitals brings, so the crystal may be unstable against one.", "The hull is built from a list of measured and predicted phases of these elements, in the same method. Most of those were relaxed by a learned potential and then loosely by DFT, which in a few left the potential's cell as it was.", "In our tests the cohesive energies of 22 transition metals missed by 0.4 eV per atom on average, and a compound carries its elements' errors in proportion.", "The states at the Fermi level are averaged over about 0.1 eV.", "A label such as Co1 counts that element's sites, in the structure's order.", "The formation energy is relative to ferromagnetic fcc Co (lower in r²SCAN than its usual form), ferromagnetic fcc Ni and fcc Al.", "Our list of phases has no other structure of this formula, so none was compared.", "The relaxed crystal is itself among the listed phases, one from the Materials Project.", "r²SCAN puts the magnetic metals Cr, Fe and Co too low in energy beside many of their compounds, so one that has been made can seem unstable, most of all where that element is among its competing phases. In our tests, the formation energies of CoSb, Co₂P, Zr₂Co, HfCo₂, FeGe, FeSi and Cr₃Si lay about 0.1 to 0.2 eV per atom above measured ones, but those of Pt's alloys with Cr or Fe (CrPt₃, FePt, FePt₃ and Fe₃Pt) lay about as far below."], "structure": {"cell": {"a": 7.47, "b": 11.928, "c": 15.347}, "sites": [["Co", "4e", 0.1862, 0, 0], ["Co", "4i", 0, 0, 0.3018], ["Co", "8n", 0.2046, 0.3316, 0], ["Ni", "8l", 0, 0.3126, 0.2888], ["Al", "2b", 0, 0.5, 0.5], ["Al", "2d", 0.5, 0, 0.5], ["Al", "4g", 0, 0.1674, 0], ["Al", "4i", 0, 0, 0.1355], ["Al", "4j", 0.5, 0, 0.2514], ["Al", "8l", 0, 0.1619, 0.4133], ["Al", "8l", 0, 0.3244, 0.1281], ["Al", "8m", 0.2367, 0, 0.401], ["Al", "16o", 0.1868, 0.1465, 0.2547], ["Al", "16o", 0.2002, 0.3447, 0.4105]], "relaxed_in": "r²SCAN", "before_relaxation": {"source": "a calculated one from the Materials Project", "space_group": "Immm", "cell": {"a": 7.535, "b": 12.03, "c": 15.424}, "sites": [["Co", "4e", 0.1853, 0, 0], ["Co", "4i", 0, 0, 0.3015], ["Co", "8n", 0.2055, 0.3312, 0], ["Ni", "8l", 0, 0.3115, 0.2885], ["Al", "2b", 0, 0.5, 0.5], ["Al", "2d", 0.5, 0, 0.5], ["Al", "4g", 0, 0.1682, 0], ["Al", "4i", 0, 0, 0.1358], ["Al", "4j", 0.5, 0, 0.2436], ["Al", "8l", 0, 0.1626, 0.4133], ["Al", "8l", 0, 0.3266, 0.1285], ["Al", "8m", 0.2349, 0, 0.4021], ["Al", "16o", 0.1874, 0.1459, 0.2545], ["Al", "16o", 0.2001, 0.3452, 0.4106]]}}, "values": {"formation_energy_eV_per_atom": -0.369, "energy_above_hull_meV_per_atom": 16, "cohesive_energy_eV_per_atom": 4.24, "band_gap_eV": 0.0, "states_at_fermi_level_per_eV_per_atom": 0.29, "unenhanced_sommerfeld_coefficient_mJ_per_K2_per_mol_of_atoms": 0.68, "density_g_per_cm3": 4.07, "volume_Å3_per_atom": 14.25, "magnetic_order": "none", "dimensions_of_bonding": 3, "is_polar": false, "nearest_neighbours_Å": {"Ni–Al": 2.32, "Co–Al": 2.33, "Al–Al": 2.48}, "neighbours": {"Co1": "9 Al at 2.34 to 2.50 Å and 1 Co at 2.78 Å", "Co2": "9 Al at 2.33 to 2.58 Å", "Co3": "10 Al at 2.48 to 2.61 Å", "Ni": "9 Al at 2.32 to 2.62 Å", "Al1": "2 Co at 2.34 Å (180° apart) and 8 Al at 2.75 Å", "Al2": "8 Al (4 at 2.48 and 4 at 2.87 Å) and 4 Co at 2.52 Å", "Al3": "4 Co (2 at 2.43 and 2 at 2.48 Å) and 8 Al (4 at 2.63, 2 at 2.71 and 2 at 2.88 Å)", "Al4": "3 Co (2 at 2.50 and 1 at 2.55 Å) and 10 Al (2 at 2.88, 4 at 2.89 and 4 at 2.99 Å)", "Al5": "2 Ni at 2.32 Å (149° apart) and 8 Al (2 at 2.79, 4 at 2.92 and 2 at 3.02 Å)", "Al6": "3 Co at 2.58 Å, 1 Ni at 2.62 Å and 7 Al at 2.63 to 2.81 Å", "Al7": "1 Ni at 2.47 Å, 2 Co at 2.49 Å and 11 Al at 2.71 to 3.20 Å", "Al8": "3 Co (1 at 2.33 and 2 at 2.56 Å) and 9 Al at 2.48 to 3.04 Å", "Al9": "1 Co at 2.35 Å, 2 Ni at 2.48 Å and 9 Al at 2.65 to 3.20 Å", "Al10": "1 Ni at 2.42 Å, 2 Co at 2.46 and 2.61 Å and 8 Al at 2.63 to 3.07 Å"}, "shortest_distances_of_other_pairs_Å": {"Co–Ni": 3.73}, "lowest_mixture_of_other_formulas": [{"formula": "Co2Al9", "space_group": "P2_1/c", "share_of_atoms": 0.458, "formation_energy_eV_per_atom": -0.283, "structure_is_from": "the Materials Project"}, {"formula": "CoAl3", "space_group": "P6_3/mmc", "share_of_atoms": 0.333, "formation_energy_eV_per_atom": -0.366, "structure_is_by_analogy": true}, {"formula": "Ni2Al3", "space_group": "P-3m1", "share_of_atoms": 0.208, "formation_energy_eV_per_atom": -0.64, "structure_is_from": "the Materials Project"}], "energy_above_that_mixture_meV_per_atom": 16}, "notes_on_the_results": {"notes": ["No lower state came from starting with parallel or opposed spins."]}, "run_times": {"relaxation_and_ground_state": ["The learned potential PET-OMat, first guess at the structure, which DFT may not use (48 atoms): 10 s on 4 vCPUs (AMD EPYC).", "r²SCAN single point, 15 runs (48 atoms): from 30 s (80 k-points, light settings) to 5.2 min (3×3×3 k-mesh, spin-polarised) on 4 vCPUs, summing to 25 min.", "r²SCAN single point, 5 runs (spin-polarised, light settings): from 4 s (48 atoms, 45 k-points) to 6 s (96 atoms, 48 k-points) on one H100 GPU, summing to 23 s.", "r²SCAN single point (48 atoms, 45 k-points, spin-polarised, light settings): 15 s on 16 vCPUs (AMD EPYC).", "r²SCAN relaxation (48 atoms, 72 k-points, 5 steps): 4 s on one H100 GPU.", "r²SCAN relaxation (48 atoms, 160 k-points, 4 steps): 30 s on 16 vCPUs (AMD EPYC).", "r²SCAN single point with band energies (48 atoms, 72 k-points, bands at 71 k-points): 4 s on one H100 GPU.", "Together these used 1.9 vCPU-hours and 31 s of an H100."]}}